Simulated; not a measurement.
{"formula": "CrCo2Zn2", "space_group": "I4/mmm", "property": "relaxed structure and formation energy", "method": {"name": "r²SCAN", "program": "dft", "known_error": "On magnetic metals in our tests, it missed measured formation enthalpies by 0.08 eV per atom and volumes by 2% on average. Its competing phases and elements may have used any of our builds. Put on one zero, their energies agreed within 0.13 meV per atom in nine of ten, but about one magnetic run in fifty ended in another state."}, "notes": ["A learned potential took the relaxation's first steps, and DFT finished it. No distortion of lower symmetry was looked for, except any that an order of spins or orbitals brings, so the crystal may be unstable against one.", "The hull is built from a list of measured and predicted phases of these elements, in the same method. Most of those were relaxed by a learned potential and then loosely by DFT, which in a few left the potential's cell as it was.", "In our tests the cohesive energies of 22 transition metals missed by 0.4 eV per atom on average, and a compound carries its elements' errors in proportion.", "The states at the Fermi level are averaged over about 0.1 eV.", "Our list of phases has no other structure of this formula, so none was compared.", "r²SCAN puts the magnetic metals Cr, Fe and Co too low in energy beside many of their compounds, so one that has been made can seem unstable, most of all where that element is among its competing phases. In our tests, the formation energies of CoSb, Co₂P, Zr₂Co, HfCo₂, FeGe, FeSi and Cr₃Si lay about 0.1 to 0.2 eV per atom above measured ones, but those of Pt's alloys with Cr or Fe (CrPt₃, FePt, FePt₃ and Fe₃Pt) lay about as far below.", "r²SCAN can give a metal moments that are too large, or that the real one lacks, and can choose the wrong order."], "values": {"formation_energy_eV_per_atom": 0.065, "energy_above_hull_meV_per_atom": 133, "cohesive_energy_eV_per_atom": 3.11, "band_gap_eV": 0.0, "states_at_fermi_level_per_eV_per_atom": 0.4, "unenhanced_sommerfeld_coefficient_mJ_per_K2_per_mol_of_atoms": 0.95, "density_g_per_cm3": 8.34, "volume_Å3_per_atom": 11.98, "magnetic_order": "antiferromagnetic", "kind_of_order_is_decided_in_this_method": true, "net_moment_μB_per_formula_unit": 0.0, "dimensions_of_bonding": 3, "is_polar": false, "nearest_neighbours_Å": {"Cr–Co": 2.43, "Co–Zn": 2.49}, "neighbours": {"Cr": "8 Co at 2.43 Å, 2 Zn at 2.78 Å and 4 Cr at 2.87 Å", "Co": "4 Cr at 2.43 Å, 4 Zn at 2.49 Å and 5 Co (1 at 2.69 and 4 at 2.87 Å)", "Zn": "4 Co at 2.49 Å, 8 Zn (4 at 2.65 and 4 at 2.87 Å) and 1 Cr at 2.78 Å"}, "lowest_mixture_of_other_formulas": [{"formula": "CrZn2", "space_group": "P6_3/mmc", "share_of_atoms": 0.6, "formation_energy_eV_per_atom": -0.114, "structure_is_by_analogy": true}, {"formula": "Co", "share_of_atoms": 0.4}], "energy_above_that_mixture_meV_per_atom": 133}, "structure": {"cell": {"a": 2.872, "c": 14.521}, "sites": [["Cr", "2a", 0, 0, 0], ["Co", "4e", 0, 0, 0.4075], ["Zn", "4e", 0, 0, 0.1916]], "relaxed_in": "r²SCAN", "before_relaxation": {"source": "a calculated one from the Alexandria database", "space_group": "I4/mmm", "cell": {"a": 2.783, "c": 15.792}, "sites": [["Cr", "2a", 0, 0, 0], ["Co", "4e", 0, 0, 0.4113], ["Zn", "4e", 0, 0, 0.1897]]}}, "notes_on_the_results": {"notes": ["The formation energy is relative to antiferromagnetic bcc Cr, ferromagnetic fcc Co (lower in r²SCAN than its usual form) and hcp Zn."]}, "run_times": {"relaxation_and_ground_state": ["The learned potential PET-OMat, first guess at the structure, which DFT may not use (5 atoms): 10 s on 4 vCPUs (Intel Xeon).", "r²SCAN single point, 29 runs: from 8 s (5 atoms, 800 k-points, light settings) to 30 s (10 atoms, 400 k-points, spin-polarised, light settings) on 4 vCPUs (AMD EPYC), summing to 7.5 min.", "r²SCAN single point, 7 runs (10 atoms, spin-polarised): from 7 s to 14 s (both of those: 400 k-points, light settings) on 16 vCPUs (AMD EPYC), summing to 72 s.", "r²SCAN relaxation (5 atoms, 675 k-points, spin-polarised, 7 steps): 26 s on 4 vCPUs (AMD EPYC).", "r²SCAN relaxation, 6 runs (spin-polarised): from 10 s (10 atoms, 320 k-points, 2 steps) to 17 s (10 atoms, 270 k-points, 8 steps) on 16 vCPUs (AMD EPYC), summing to 87 s.", "r²SCAN single point with band energies (10 atoms, 864 k-points, bands at 198 k-points, spin-polarised): 26 s on 16 vCPUs (AMD EPYC).", "Together these used 82 vCPU-minutes."]}}